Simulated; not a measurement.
{"formula": "Ta2Fe", "space_group": "P-3m1", "property": "magnetic ground state among collinear orders", "method": {"name": "r²SCAN", "program": "dft", "known_error": "On metals of V to Ni other than oxides and halides in our tests, it told rightly whether a magnet has a net moment or is an antiferromagnet in 82 of 96, made strong magnets' net moments 14% too large on average, and gave moments to 13 of 22 that have no magnetic order. Its competing phases and elements may have used any of our builds. Put on one zero, their energies agreed within 0.13 meV per atom in nine of ten, but about one magnetic run in fifty ended in another state."}, "notes": ["The moments are spins alone, and a site's is that within a sphere whose radius is about 0.4 of its atom's shortest bond.", "A label such as Ta1 counts that element's sites, in the structure's order.", "The values with spin–orbit coupling rest on a further run, with no atom moved and the spins started along c. All the others leave it out.", "r²SCAN puts the magnetic metals Cr, Fe and Co too low in energy beside many of their compounds, so one that has been made can seem unstable, most of all where that element is among its competing phases.", "Plain r²SCAN's moments in the antiferromagnetic metals that we tested were about right where the measured ones are large, but 1 to 2 μB too high where those are about 2 μB or less. Plain r²SCAN also gives moments, small or large, to many metals that have no magnetic order."], "caution": "Some of these results are doubtful; see the notes after them.", "values": {"magnetic_order": "antiferromagnetic", "kind_of_order_is_decided_in_this_method": true, "net_moment_μB_per_formula_unit": 0.0, "site_moments_μB": {"Ta1": [0.13, -0.13], "Fe": [1.96, -1.96]}, "with_spin_orbit": {"sizes_of_spin_moments_μB": {"Fe": 1.99}}, "without_it_on_the_same_k_points": {"sizes_of_spin_moments_μB": {"Fe": 1.97}}, "list_of_orders": [{"order": "the ground state's order (spins opposed in 1/3 of the Fe–Fe pairs at 3.17 Å and 2/3 at 4.44 Å)", "energy_meV_per_magnetic_atom": -7.9}, {"order": "parallel spins", "energy_meV_per_magnetic_atom": 0}, {"order": "spins opposed in 1/6 of the Fe–Fe pairs at 3.17 Å and 1/3 at 4.44 Å", "energy_meV_per_magnetic_atom": 13.5}, {"order": "spins opposed in 2/3 of the Fe–Fe pairs at 3.17 Å and 2/3 at 4.44 Å", "energy_meV_per_magnetic_atom": 36}, {"order": "spins opposed in all of the Fe–Fe pairs at 3.17 Å and none at 4.44 Å", "energy_meV_per_magnetic_atom": 77}]}, "structure": {"cell": {"a": 4.462, "c": 5.45}, "sites": [["Ta", "1a", 0, 0, 0], ["Ta", "1b", 0, 0, 0.5], ["Ta", "2d", "1/3", "2/3", 0.1779], ["Fe", "2d", "1/3", "2/3", 0.6713]], "relaxed_in": "r²SCAN", "starting_structure": "a guess, made by putting other elements into a known structure and scaling its cell"}, "ground_state": {"method": "r²SCAN", "program": "dft", "energy_above_hull_meV_per_atom": 144}, "notes_on_the_results": {"notes": ["By their coarse meshes of k-points, the list's energies can be several meV off.", "Another structure of this formula, one built by analogy with a form of Ta₂Ni, in space group I4/mcm, lies 83 meV per atom below the crystal.", "Spins are opposed in 1/3 of the Fe–Fe pairs at 3.18 Å and in 2/3 at 4.41 Å. The spins form alternating (101) layers, 3.2 Å apart.", "This is the lowest state found from 16 collinear starts. The list's distances and energies, per Fe, are from rougher runs with fewer k-points, on the structure relaxed from parallel spins. With the two compared states relaxed and with the full k-points, this state lies 10.6 meV per Fe below parallel spins. The list leaves out further states, from +39 up.", "In its magnetic order, a distortion strains the crystal by up to 0.6% and shifts atoms by up to 0.02 Å, which is averaged out in the structure that is given."]}}